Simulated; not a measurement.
{"formula": "Sr2ScMoO6", "space_group": "C2/m", "property": "a calculation that gave no result", "of": {"calculation": "magnetocrystalline anisotropy", "settings": {"functional": "r2SCAN", "self-consistent": false}}, "method": {"name": "magnetocrystalline anisotropy, for the crystal as relaxed in r²SCAN+U (U = 2.7 eV on Mo)", "program": "dft"}, "notes": ["The remaining notes are on the crystal's structure and ground state.", "The gap in r²SCAN+U may be too narrow, but a U on Mo or W can also open a gap in a crystal that is really a metal.", "r²SCAN+U can choose the wrong magnetic order, or give one to a crystal that really has none.", "A U can give moments to a compound with one d electron that really has none, as it does the metal SrVO₃, and VO₂, whose ions really pair."], "caution": "The crystal's structure or ground state is in some doubt; see the notes after the results.", "structure": {"cell": {"a": 9.751, "b": 5.711, "c": 5.735, "beta": 126.01}, "sites": [["Sr", "4i", 0.2494, 0, 0.7417], ["Sc", "2a", 0, 0, 0], ["Mo", "2d", 0, 0.5, 0.5], ["O", "4i", 0.263, 0, 0.2002], ["O", "8j", 0.0342, 0.2542, 0.289]], "relaxed_in": "r²SCAN+U (U = 2.7 eV on Mo)", "starting_structure": "a calculated one from the Alexandria database"}, "ground_state": {"method": "r²SCAN+U", "program": "dft", "energy_above_hull_meV_per_atom": 0, "magnetic_order": "antiferromagnetic"}, "notes_on_the_results": {"notes": ["The anisotropy is not settled, since r²SCAN loses the gap that the crystal has in its ground state; and since the spins' response to spin–orbit coupling could not be solved in second variation. The finest k-mesh has 168 points, with a smearing of 0.1 eV.", "The remaining notes are on the crystal's structure and ground state.", "In its magnetic order, a distortion strains the crystal by up to 0.3% and shifts atoms by up to 0.06 Å, which is averaged out in the structure that is given."]}, "run_times": {"this_calculation": ["r²SCAN single point with force-theorem magnetic anisotropy, stopped by an error (20 atoms, 60 k-points, spin-polarised): 57 s on 16 vCPUs (AMD EPYC).", "r²SCAN single point, 2 runs (20 atoms, spin-polarised): 36 s (60 k-points) and 93 s (168 k-points) on 16 vCPUs (AMD EPYC).", "pymatgen, Ewald sums of magnetic dipoles: 1 s on 4 vCPUs (AMD EPYC).", "Together these used 50 vCPU-minutes."]}}